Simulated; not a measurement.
{"formula": "LaMg11Pt", "space_group": "C2/m", "property": "plasma frequency and Fermi velocity", "method": {"name": "r²SCAN", "program": "The DFT code and BoltzTraP2 26.3.1", "known_error": "In our tests on 28 metals, its plasma frequencies missed the measured ones by 13% in the median and were mostly too high, most of all in the magnets Fe and FeSn, at 1.7 and 2.6 times the measured."}, "notes": ["BoltzTraP2 interpolated the bands from 13514 irreducible k-points. The sums over the Fermi surface are at 300 K, without spin–orbit coupling. The plasma frequency is Drude's, unscreened. All electrons are taken to have one mean free path λ, which isn't calculated. Correlations that make electrons heavier are left out."], "values": {"plasma_frequency_eV": 3.93, "rms_fermi_velocity_1e5_m_per_s": 5.22, "resistivity_times_mean_free_path_1e-16_ohm_m2": 18.1, "lowest_plasma_frequency_eV": 3.6, "highest_plasma_frequency_eV": 4.41, "resistivity_times_mean_free_path_along_best_axis_1e-16_ohm_m2": 16.0, "resistivity_times_mean_free_path_along_worst_axis_1e-16_ohm_m2": 19.5}, "structure": {"cell": {"a": 5.681, "b": 14.369, "c": 7.659, "beta": 110.41}, "sites": [["La", "2a", 0, 0, 0], ["Mg", "2c", 0, 0, 0.5], ["Mg", "4e", 0.25, 0.25, 0], ["Mg", "8j", 0.0972, 0.397, 0.224], ["Mg", "8j", 0.1935, 0.1681, 0.3626], ["Pt", "2d", 0, 0.5, 0.5]], "relaxed_in": "r²SCAN", "starting_structure": "a calculated one from the Alexandria database"}, "ground_state": {"method": "r²SCAN", "program": "dft", "energy_above_hull_meV_per_atom": 25, "magnetic_order": "none"}, "notes_on_the_results": {"notes": ["The plasma frequency is 4.41 eV along a, 3.74 normal to the ab plane and 3.60 along b, with a root mean square of 3.93. On their own k-mesh, these sums have 0.49 states per eV and atom at the Fermi level.", "The resistivity times λ is 16.0 × 10⁻¹⁶ Ω m² at 4° from a, 19.3 along b and 19.5 at 4° from the normal to the ab plane, with a harmonic mean of 18.1."]}, "run_times": {"this_property": ["r²SCAN single point with band energies, 20 runs (13 atoms, 192 k-points): from 13 s (bands at 97 k-points) to 80 s (bands at 1,689 k-points) on 16 vCPUs (AMD EPYC), summing to 17 min.", "BoltzTraP2, band interpolation and Boltzmann transport, 4 runs (13 atoms, 7 bands): from 3 s (97 irreducible k-points) to 12 s (1,646 irreducible k-points) on 4 vCPUs (Intel Xeon), summing to 24 s.", "BoltzTraP2, band interpolation and Boltzmann transport, 2 runs (13 atoms, 7 bands): 51 s (4,599 irreducible k-points) and 10 min (13,514 irreducible k-points) on 32 vCPUs (Intel Xeon).", "Together these used 10 vCPU-hours."]}}